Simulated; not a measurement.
{"formula": "Li2SrAu2Sb2", "space_group": "R-3m", "property": "relaxed structure and formation energy", "method": {"name": "r²SCAN", "program": "dft", "known_error": "On compounds other than oxides and halides in our tests, it missed measured formation enthalpies by 0.06 eV per atom and volumes by 1.6% on average. Its competing phases and elements may have used any of our builds. Put on one zero, their energies agreed within 0.13 meV per atom in nine of ten, but about one magnetic run in fifty ended in another state."}, "notes": ["The values with spin–orbit coupling rest on a further run, with no atom moved. All the others leave it out.", "The hull is built from a list of measured and predicted phases of these elements, in the same method. Most of those were relaxed by a learned potential and then loosely by DFT, which in a few left the potential's cell as it was.", "In our tests the cohesive energies of 22 transition metals missed by 0.4 eV per atom on average, and a compound carries its elements' errors in proportion.", "The states at the Fermi level are averaged over about 0.1 eV.", "The formation energy is relative to bcc Li, fcc Sr (ferromagnetic in r²SCAN, unlike the real metal; the moments lower that metal by about 8 meV per Sr atom), fcc Au and rhombohedral Sb.", "Our list of phases has no other structure of this formula, so none was compared."], "structure": {"cell": {"a": 4.674, "c": 25.708}, "sites": [["Li", "6c", 0, 0, 0.1372], ["Sr", "3a", 0, 0, 0], ["Au", "6c", 0, 0, 0.4274], ["Sb", "6c", 0, 0, 0.2491]], "relaxed_in": "r²SCAN", "before_relaxation": {"source": "a calculated one from the Alexandria database", "space_group": "R-3m", "cell": {"a": 4.667, "c": 25.637}, "sites": [["Li", "6c", 0, 0, 0.1397], ["Sr", "3a", 0, 0, 0], ["Au", "6c", 0, 0, 0.437], ["Sb", "6c", 0, 0, 0.2512]]}}, "values": {"formation_energy_eV_per_atom": -0.778, "energy_above_hull_meV_per_atom": 0, "cohesive_energy_eV_per_atom": 3.19, "band_gap_eV": 0.0, "states_at_fermi_level_per_eV_per_atom": 0.12, "unenhanced_sommerfeld_coefficient_mJ_per_K2_per_mol_of_atoms": 0.28, "density_g_per_cm3": 7.57, "volume_Å3_per_atom": 23.16, "magnetic_order": "none", "formation_energy_with_spin_orbit_eV_per_atom": -0.78, "band_gap_with_spin_orbit_eV": 0.0, "states_at_fermi_level_with_spin_orbit_per_eV_per_atom": 0.12, "dimensions_of_bonding": 3, "is_polar": false, "nearest_neighbours_Å": {"Au–Sb": 2.71, "Li–Sb": 2.88, "Sr–Sb": 3.46}, "neighbours": {"Li": "4 Sb (1 at 2.88 and 3 at 3.02 Å), 3 Au at 2.92 Å, 3 Li at 3.10 Å and 1 Sr at 3.53 Å", "Sr": "6 Sb at 3.46 Å, 2 Li at 3.53 Å and 6 Au at 3.62 Å", "Au": "3 Sb at 2.71 Å, 3 Li at 2.92 Å and 3 Sr at 3.62 Å", "Sb": "3 Au at 2.71 Å, 4 Li (1 at 2.88 and 3 at 3.02 Å) and 3 Sr at 3.46 Å"}, "shortest_distances_of_other_pairs_Å": {"Au–Au": 3.73}, "lowest_mixture_of_other_formulas": [{"formula": "SrAuSb", "space_group": "P6_3/mmc", "share_of_atoms": 0.429, "formation_energy_eV_per_atom": -1.019}, {"formula": "LiAuSb", "space_group": "F-43m", "share_of_atoms": 0.264, "formation_energy_eV_per_atom": -0.502, "structure_is_from": "Alexandria"}, {"formula": "Li3Sb", "space_group": "P6_3/mmc", "share_of_atoms": 0.22, "formation_energy_eV_per_atom": -0.742, "structure_is_from": "the Materials Project"}, {"formula": "Li3Au5", "space_group": "Cmmm", "share_of_atoms": 0.088, "formation_energy_eV_per_atom": -0.457, "structure_is_from": "OQMD"}], "energy_above_that_mixture_meV_per_atom": -5}, "notes_on_the_results": {"notes": ["DFT reaches this structure both by itself and after a learned potential has taken the relaxation's first steps. No distortion of lower symmetry was looked for, except any that an order of spins or orbitals brings, so the crystal may be unstable against one.", "No moments survive from a start with parallel spins.", "It has no gap, as the valence and conduction bands overlap, by at least 0.52 eV.", "With spin–orbit coupling it has no gap, as the valence and conduction bands overlap by at least 0.44 eV. Without it there is none, as they overlap by at least 0.52 eV. The two overlaps come from different k-points, so a change in them needn't all be the coupling's."]}, "run_times": {"relaxation_and_ground_state": ["The learned potential PET-MAD, first guess at the structure, which DFT may not use (7 atoms): 10 s on 4 vCPUs (AMD EPYC).", "r²SCAN single point, 5 runs (7 atoms): from 9 s (242 k-points, light settings) to 21 s (578 k-points) on 4 vCPUs (Intel Xeon), summing to 83 s.", "r²SCAN relaxation, 2 runs (7 atoms): 10 s (108 k-points, 4 steps) and 22 s (256 k-points, 7 steps) on 4 vCPUs (Intel Xeon).", "r²SCAN relaxation (7 atoms, 578 k-points, 7 steps): 13 s on 16 vCPUs (Intel Xeon).", "r²SCAN single point with band energies, 3 runs (7 atoms, 338 k-points): from 12 s (bands at 11 k-points) to 35 s (bands at 154 k-points) on 4 vCPUs (Intel Xeon), summing to 74 s.", "r²SCAN single point with band energies (7 atoms, 338 k-points, bands at 523 k-points): 10 s on 16 vCPUs (Intel Xeon).", "r²SCAN single point with density of states (7 atoms, 108 k-points, 864-point k-mesh for the density of states): 16 s on 4 vCPUs (Intel Xeon).", "r²SCAN+SOC single point with density of states (7 atoms, 108 k-points, 864-point k-mesh for the density of states): 22 s on 16 vCPUs (Intel Xeon).", "r²SCAN+SOC single point with band energies (7 atoms, 108 k-points, bands at 11 k-points): 14 s on 4 vCPUs (Intel Xeon).", "Together these used 27 vCPU-minutes."]}}